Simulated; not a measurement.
{"formula": "Ra2GdTaO6", "space_group": "Fm-3m", "property": "relaxed structure and formation energy", "method": {"name": "r²SCAN", "program": "dft", "known_error": "On oxides and halides in our tests, it missed measured formation enthalpies by 0.07 eV per atom and volumes by 1% on average."}, "notes": ["DFT took every step of the relaxation. No distortion of lower symmetry was looked for, except any that an order of spins or orbitals brings, so the crystal may be unstable against one.", "The values with spin–orbit coupling rest on a further run, with no atom moved and the spins started along c. All the others leave it out.", "The hull is built from a list of measured and predicted phases of these elements, in the same method. Most of those were relaxed by a learned potential and then loosely by DFT, which in a few left the potential's cell as it was.", "In our tests the cohesive energies of 22 transition metals missed by 0.4 eV per atom on average, and a compound carries its elements' errors in proportion.", "The formation energy is relative to bcc Ra, ferromagnetic hcp Gd, bcc Ta and O₂ molecules.", "Nearly all the compounds of Ra from which the hull is built are copies of like elements' compounds, so a missing competing phase is likelier than usual.", "Radium has no stable isotope, so this crystal is radioactive.", "In a wide-gap oxide of Ti, V, Nb, Ta, Mo or W, the gap in r²SCAN is typically 0 to 15% below the measured edge of absorption, by our tests.", "With spin–orbit coupling a gap in r²SCAN is usually too narrow, so it needn't be nearer the real one than the gap without.", "r²SCAN can choose the wrong magnetic order, or give one to a crystal that really has none."], "caution": "Some of these results are doubtful; see the notes after them.", "structure": {"cell": {"a": 8.595}, "sites": [["Ra", "8c", 0.25, 0.25, 0.25], ["Gd", "4a", 0, 0, 0], ["Ta", "4b", 0.5, 0.5, 0.5], ["O", "24e", 0.2669, 0, 0]], "relaxed_in": "r²SCAN", "before_relaxation": {"source": "a guess, made by putting other elements into another crystal's structure, with its cell estimated from like compounds, by learned potentials and a fit to DFT's volumes", "space_group": "Fm-3m", "cell": {"a": 8.634}, "sites": [["Ra", "8c", 0.25, 0.25, 0.25], ["Gd", "4a", 0, 0, 0], ["Ta", "4b", 0.5, 0.5, 0.5], ["O", "24e", 0.2659, 0, 0]]}}, "values": {"formation_energy_eV_per_atom": -3.366, "energy_above_hull_meV_per_atom": 0, "cohesive_energy_eV_per_atom": 6.56, "band_gap_eV": 3.85, "gap_is_direct": false, "least_direct_gap_eV": 3.87, "density_g_per_cm3": 9.27, "volume_Å3_per_atom": 15.88, "magnetic_order": "ferromagnetic", "kind_of_order_is_decided_in_this_method": false, "net_moment_μB_per_formula_unit": 7.0, "formation_energy_with_spin_orbit_eV_per_atom": -3.363, "band_gap_with_spin_orbit_eV": 3.72, "dimensions_of_bonding": 3, "is_polar": false, "nearest_neighbours_Å": {"Ta–O": 2.0, "Gd–O": 2.29, "Ra–O": 3.04}, "neighbours": {"Ra": "12 O at 3.04 Å [RaO₁₂ cuboctahedron]", "Gd": "6 O at 2.29 Å [GdO₆ octahedron]", "Ta": "6 O at 2.00 Å [TaO₆ octahedron]", "O": "1 Ta at 2.00 Å, 1 Gd at 2.29 Å and 4 Ra at 3.04 Å"}, "shortest_distances_of_other_pairs_Å": {"Ra–Gd": 3.72, "Ra–Ta": 3.72}, "lowest_mixture_of_other_formulas": [{"formula": "Ra4Ta2O9", "space_group": "P6_3/m", "share_of_atoms": 0.75, "formation_energy_eV_per_atom": -3.137, "structure_is_by_analogy": true}, {"formula": "Gd2O3", "space_group": "Ia-3", "share_of_atoms": 0.25, "formation_energy_eV_per_atom": -3.722, "structure_is_from": "the Materials Project"}], "energy_above_that_mixture_meV_per_atom": -82}, "notes_on_the_results": {"notes": ["The lowest orders that were compared lie within 1 meV per magnetic atom of each other, so in this method the crystal would order only below about 10 K, if at all, unless other pairs of spins couple more strongly.", "Through its 12 O, Ra shares faces with 6 Ra, 4 Gd and 4 Ta, and corners with 12 Ra. Through its 6 O, Gd shares faces with 8 Ra, and corners with 6 Ta. Through its 6 O, Ta shares faces with 8 Ra, and corners with 6 Gd.", "No other structure of this formula was found to lie lower.", "The relaxed crystal is itself among the listed phases, one built by analogy with a form of Ba₂GdTaO₆.", "The magnetic order is undecided, since the lowest states are too close to rank with confidence.", "The gap depends on the order: in r²SCAN and on the same k-points, another state, with opposed spins and no net moment, has a gap that is 0.09 eV wider.", "The band gap is indirect, from Γ to X. Both edges of the gap belong to the majority spin. The least direct gap within one spin lies at Γ."]}, "run_times": {"relaxation_and_ground_state": ["r²SCAN single point, 6 runs (spin-polarised): from 8 s (10 atoms, 4×4×4 k-mesh) to 39 s (20 atoms, 32 k-points, light settings) on 4 vCPUs, summing to 2.1 min.", "r²SCAN relaxation (10 atoms, 4×4×4 k-mesh, spin-polarised, 5 steps): 22 s on 4 vCPUs (AMD EPYC).", "r²SCAN single point with band energies, 4 runs (10 atoms, spin-polarised): from 14 s (6×6×6 k-mesh, bands at 5 k-points) to 21 s (6×6×6 k-mesh, bands at 33 k-points) on 4 vCPUs (AMD EPYC), summing to 68 s.", "r²SCAN+SOC single point with band energies (10 atoms, 4×4×4 k-mesh, bands at 11 k-points): 75 s on 4 vCPUs (AMD EPYC).", "r²SCAN+SOC single point with band energies (10 atoms, 4×4×4 k-mesh, with a search for the band edges over many further k-points): 2.5 min on 16 vCPUs (Intel Xeon).", "Together these used 60 vCPU-minutes."]}}